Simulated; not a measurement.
{"formula": "Ca4SbAsI2", "space_group": "P2/m", "property": "orbital make-up of the electronic states", "method": {"name": "r²SCAN+rVV10, with Löwdin's projections of the states", "program": "our DFT code", "known_error": "In our tests on 61 crystals, our DFT code and VASP agreed within 0.05 eV on a centre and 1 point on a share nine times in ten, but another choice of orbitals often changes a share by 10 to 60% of itself, and typically moves a centre by 0.1 eV, or by 0.3 for an early metal's d and 0.7 for a metal's p."}, "notes": ["Our DFT code projects the states on free atoms' orbitals, made orthogonal by Löwdin's method, and our own script averages over energy, so counts and shares are approximate.", "A shell's centre is the mean energy of the middle 80% of its filled states, over all its element's atoms, and its marks are the means around their 10% and 90% points. Its count includes its share of the bonds, so a formally empty shell has one too.", "Energies are from the valence-band top, and states are counted down to −17 eV. A shell may have gaps between its marks, so its centre is a mean and needn't be a level. Weight in a distant band can pull a mark far out, and the centre too.", "The shares of the highest filled and the lowest empty state are means over any states that are degenerate with them. Those within 0.3 eV can differ, since a flatter band nearby can outweigh that state.", "The rest of the states lies in shells that aren't named, such as most elements' outer s, or in no orbital, as between the atoms. Most metals' empty p shells aren't projected on, so their neighbours' counts and shares take in part of that weight.", "The empty d shell of Ca is projected on for the shares, and not for the counts.", "The d shell of Ca is wide enough to take in part of the neighbours' states, so its weight in the filled states can be too high.", "These states are calculated without spin–orbit coupling, which would split I 5p and Sb 5p.", "The remaining notes are on the crystal's structure and ground state.", "The gap in r²SCAN+rVV10 is typically 20 to 30% too narrow, by our tests."], "structure": {"cell": {"a": 7.773, "b": 4.474, "c": 7.869, "beta": 109.23}, "sites": [["Ca", "2m", 0.2768, 0, 0.801], ["Ca", "2n", 0.2462, 0.5, 0.2032], ["Sb", "1a", 0, 0, 0], ["As", "1e", 0.5, 0.5, 0], ["I", "1f", 0, 0.5, 0.5], ["I", "1g", 0.5, 0, 0.5]], "relaxed_in": "r²SCAN+rVV10", "starting_structure": "a calculated one from the Alexandria database"}, "values": {"filled_shells": {"Sb 5s": {"electrons_per_atom": 1.7, "centre_eV": -8.03, "lower_mark_eV": -8.2, "upper_mark_eV": -7.4}, "Sb 5p": {"electrons_per_atom": 5.0, "centre_eV": -0.98, "lower_mark_eV": -2.0, "upper_mark_eV": -0.4}, "As 4s": {"electrons_per_atom": 1.8, "centre_eV": -9.41, "lower_mark_eV": -9.5, "upper_mark_eV": -9.0}, "As 4p": {"electrons_per_atom": 5.0, "centre_eV": -1.23, "lower_mark_eV": -2.0, "upper_mark_eV": -0.6}, "I 5p": {"electrons_per_atom": 5.7, "centre_eV": -4.1, "lower_mark_eV": -4.8, "upper_mark_eV": -3.2}}, "shares_within_0.3_eV_of_the_valence_band_top_percent": {"Sb 5p": 61, "Ca 3d": 29, "As 4p": 7, "I 5p": 1, "the rest": 1}, "shares_within_0.3_eV_of_the_conduction_band_bottom_percent": {"Ca 3d": 88, "I 5p": 1, "Sb 5p": 1, "the rest": 10}, "shares_of_the_highest_filled_state_percent": {"Sb 5p": 64, "Ca 3d": 27, "As 4p": 4, "I 5p": 3, "the rest": 1}, "shares_of_the_lowest_empty_state_percent": {"Ca 3d": 90, "the rest": 10}}, "ground_state": {"method": "r²SCAN+rVV10", "program": "our DFT code", "energy_above_hull_meV_per_atom": 19, "magnetic_order": "none"}, "run_times": {"this_property": ["Our DFT code, r²SCAN+rVV10 single point with density of states, 2 runs (8 atoms, 96 k-points, 832-point k-mesh for the density of states): 16 to 28 s each on 16 vCPUs.", "Of these, the runs added for the analysis of the shells (methods run: r²SCAN+rVV10) used 7.5 vCPU-minutes.", "Of these, the runs added for the analysis of the band edges (methods run: r²SCAN+rVV10) used 4.3 vCPU-minutes.", "A calculation may also rest on runs that weren't added for it."]}}